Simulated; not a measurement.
{"film": "amorphous In–Ga oxide (In:Ga = 3:1)", "defect": "one H in an oxygen vacancy", "method": "Plane-wave PAW DFT in VASP 6.6.1, with the potentials In_d, Ga_d_GW, Zn, O and H, at 450 eV, in a periodic amorphous cell of about 72 metal atoms, made self-consistent at the one k-point (¼, ¼, ¼). Each run begins with a rough one in PBEsol, which in a charged cell gives a BRMIX warning, as it starts from neutral atoms. Every run is a single point at a structure that r²SCAN relaxed in our DFT code, in a cell that a learned potential had quenched. A defect's structure is a minimum from a search about one site. It needn't be the lowest there, nor its charge the stable one. The cell has one defect for about 100 O, and a uniform background cancels any charge. Its O are matched to the perfect film's by the least movement, which also names any vacant site, and a distance from the defect is from the nearest of that site and its H. r²SCAN and LAK are meta-GGAs, and HSE06 is a screened hybrid. A quadrupole coupling, as NMR sees it, is C_Q = eQV_zz/h, where V_zz is the largest principal value in size of the electric field gradient at the nucleus, with the atoms at rest and no spin. η is that tensor's asymmetry, from 0 to 1, and near 1 the sign of C_Q means little. Q is 2.85783 for ²H, −25.58 for ¹⁷O, 772 for ¹¹⁵In, 107 for ⁷¹Ga and 122 for ⁶⁷Zn, in mb (Pyykkö, Mol. Phys. 116, 1328, 2018), the last good to 8%. The cores are frozen, so their polarisation is left out. The atoms described are any H, any hydroxyl's O, the nearest metal to any H on metal and, where electrons are trapped, the nearby metal or pair of metals whose spheres gain most s electrons in r²SCAN. Beside an H, those must also match the metals that hold the electrons in our DFT code. If that leaves no O or no metal, the most changed one is added, which is that within 4 Å whose 1s level the defect moves most, up or down. In, Ga and Zn count as bonded to O within 2.65, 2.35 and 2.5 Å, and to H within 2.45, 2.2 and 2.25, and H to O within 1.3.", "film's_making": "The film is modelled by 8 cubic, periodic and stoichiometric cells of 180 atoms, with no surface and no hydrogen of their own. A learned potential cooled each from a melt, at 10 K/ps from 1,900 to 700 K, at no pressure. r²SCAN relaxed the cells to zero pressure, though a cube keeps a shear stress of about 1 GPa, and aged them: it put a vacancy (neutral, and +2) or a proton at each O, or a hydride beside each metal atom, relaxed, undid that and relaxed again, and kept any form that was over 0.04 eV lower with no O–O or metal–metal bond. A wider search can still find lower ones. A sputtered or ALD film isn't made so, and its structure may differ.", "known_errors": "Against PySCF's r²SCAN with all electrons in 11 small molecules, the gradients at In, Ga and Zn were on average 10 to 12% too small with the usual potentials, and 2 to 4% with semicore ones, which free the next s and p shells. With either they were about 4% too small at O, and 3% too large at H. In four cells of amorphous InGaZnO₄, semicore potentials raised In's by 10%, Ga's by 9% and Zn's by 4%. No value here is corrected for that. In five defects' cells with the usual potentials, a cutoff of 600 eV or four k-points moved an element's in r²SCAN by under 1% on average. No larger cell was tried, and no second code has repeated a film.", "lab_check": "Against seven measured couplings of Zn, Ga and O in crystalline oxides and hydroxides, r²SCAN's median miss was 20%, which misses our bar of 15%, LAK's 20% and HSE06's 18%. r²SCAN's were 20 to 26% too small at three Ga, 43% at the one Zn, and up to 17% too large at three O. With semicore potentials, which we tried afterwards, its median miss was 18%. We found none at In or H, or in a film.", "series": "Quadrupole couplings: single H atoms in oxygen vacancies in amorphous In–Ga oxide (In:Ga = 3:1)", "cell": {"name": "cell 7, site 149", "atoms_with_no_defect": "In54 Ga18 O108", "side_Å": 13.26, "film's_density_g/cm³": 6.51}, "charge": "+1", "hydrogen_is": "H on metal", "metals_about_the_vacant_site_in_the_perfect_film": "In2Ga2", "atoms_within_4_Å_of_the_defect_or_described_below,_by_their_numbers_in_this_cell,_xyz_in_Å": "the vacant site: 0.33 0.17 -0.18; H 179: 0.00 0.00 0.00; Ga 67: -0.67 -1.41 -0.04; O 85: 1.37 0.96 -1.89; In 0: 0.12 1.81 1.46; Ga 62: 2.53 1.03 -0.45; In 43: -0.79 1.56 -1.99; O 140: 2.61 -0.51 0.73; O 127: -0.29 2.68 -0.32; O 88: -1.94 0.90 1.58; O 90: 0.17 -2.60 -1.12; O 115: -2.50 -1.42 -0.35; O 96: 0.57 0.30 2.83; O 118: -0.93 -2.24 1.61; O 148: 2.34 2.30 0.98; O 100: -1.56 -0.14 -2.86; In 38: -1.49 -0.68 2.97; Ga 71: 2.23 -0.60 2.57; O 159: 2.87 -1.62 -1.97; Ga 65: -3.28 1.53 0.45; O 102: -2.88 1.99 -1.30; Ga 63: -2.81 -1.36 -2.17; In 3: 2.09 -0.04 -3.58; In 23: 2.09 -3.32 -0.67", "about_this_form": ["This form is a minimum in r²SCAN, but not in HSE06. Relaxing it in HSE06 in our DFT code led to another structure, with a move of 0.6 Å and a formation energy about 0.1 eV lower. All values here, HSE06's included, are at r²SCAN's structure.", "The film doesn't go back once this defect is undone, so its changes include a lasting rearrangement."], "nuclei": [{"nucleus": "²H of atom 179", "is": "an H on metal", "neighbours_(and_how_many_O_each_metal_has)": "Ga at 1.56 Å (3 O), In at 2.33 Å (5 O); nearest O at 2.52 and 2.66 Å", "C_Q_MHz": {"r²SCAN": 0.082, "LAK": 0.086, "HSE06": 0.083}, "η": {"r²SCAN": 0.08, "LAK": 0.08, "HSE06": 0.08}}, {"nucleus": "¹⁷O of atom 148", "is": "the most changed O within 4 Å", "neighbours_(and_how_many_O_each_metal_has)": "Ga at 1.92 Å (4 O), In at 2.21 Å (5 O), In at 2.32 Å (5 O), In at 2.48 Å (6 O)", "from_the_defect_Å": 3.15, "in_the_perfect_film": "In at 2.10 Å (5 O), In at 2.15 Å (6 O), In at 2.17 Å (6 O)", "moved_from_there_Å": 0.34, "in_the_perfect_film_in_r²SCAN": {"C_Q_MHz": 4.87, "η": 0.4}, "C_Q_MHz": {"r²SCAN": 2.79, "LAK": 2.66, "HSE06": 2.88}, "η": {"r²SCAN": 0.73, "LAK": 0.7, "HSE06": 0.76}}, {"nucleus": "⁷¹Ga of atom 67", "is": "the nearest metal to an H on metal", "neighbours": "O at 1.82, 1.85 and 1.86 Å; H at 1.56 Å; nearest metal Ga at 3.02 Å", "from_the_defect_Å": 1.56, "in_the_perfect_film": "O at 1.81, 1.84, 1.85 and 1.86 Å; nearest metal Ga at 3.05 Å", "moved_from_there_Å": 0.06, "in_the_perfect_film_in_r²SCAN": {"C_Q_MHz": 12.1, "η": 0.73}, "C_Q_MHz": {"r²SCAN": 17.4, "LAK": 17.3, "HSE06": 17.8}, "η": {"r²SCAN": 0.8, "LAK": 0.78, "HSE06": 0.77}}], "other_atoms_within_4_Å": {"columns": "the atom (and its neighbours), its distance from the defect in Å, C_Q in MHz in the perfect film in r²SCAN, the same here in r²SCAN, LAK and HSE06, and η here in r²SCAN", "rows": ["O 85 (In2Ga) 2.15 5.47 6.61 6.15 6.87 0.61", "In 0 (5 O and 1 H, was 6 O) 2.33 -180 -299 -300 -316 0.41", "Ga 62 (4 O, was 5 O) 2.38 24.1 16.5 16.6 17.3 0.52", "In 43 (5 O, was 6 O) 2.55 -230 -241 -240 -254 0.77", "O 140 (InGa2) 2.55 -5.17 5.03 -4.81 5.24 1.00", "O 127 (In3) 2.59 3.63 4.81 4.43 5.04 0.41", "O 88 (In3Ga) 2.66 -4.02 -4.05 -3.88 -4.16 0.49", "O 90 (In2Ga) 2.84 4.96 5.28 4.90 5.51 0.14", "O 115 (InGa2) 2.90 3.79 3.72 3.46 3.94 0.25", "O 96 (In3Ga) 2.90 -3.22 3.11 2.92 3.22 0.67", "O 118 (In3Ga) 2.91 -3.12 -2.90 -2.74 -3.01 0.93", "O 100 (In2Ga) 3.26 6.45 6.41 5.93 6.67 0.51", "In 38 (6 O) 3.40 -79 79 79 83 0.87", "Ga 71 (4 O) 3.43 -9.5 14.1 14.0 14.5 0.39", "O 159 (In3Ga, was In2Ga2) 3.59 -2.63 -3.09 -2.95 -3.23 0.03", "Ga 65 (4 O) 3.65 23.6 21.8 21.9 22.8 0.39", "O 102 (In2Ga) 3.74 5.36 5.45 5.10 5.70 0.16", "Ga 63 (4 O) 3.80 -11.8 -11.5 -11.5 -11.9 0.68", "In 3 (5 O, was 4 O) 3.83 164 -163 -161 -172 0.31", "In 23 (6 O) 3.94 206 -251 -248 -264 0.56"]}, "run_times": ["r²SCAN ground state, with core levels and field gradients, in VASP, 2 runs (180 atoms): 654 to 833 s each on 16 vCPUs (AMD EPYC, Intel Xeon).", "LAK ground state, with core levels and field gradients, in VASP (180 atoms): 989 s on 16 vCPUs (AMD EPYC).", "HSE06 ground state, with core levels and field gradients, in VASP (180 atoms): 2,695 s on 16 vCPUs (Intel Xeon)."]}